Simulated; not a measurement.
{"formula": "CaY3In2", "space_group": "Pmma", "property": "magnetic moments under pressure", "method": {"name": "r²SCAN, from cells of slightly less and more volume with the shape and atoms relaxed, at 0 K", "program": "dft", "known_error": "In our tests of r²SCAN on three strongly magnetic metals, the net moment's fall with pressure was within 12% of the measured one in two of them, but three times too small in YFe₂, and in 29 crystals whose d ln m/d ln V was 1 or more, another meta-GGA found no magnetic order in half, and typically differed by a factor of two in the rest."}, "notes": ["The remaining notes are on the crystal's structure and ground state.", "r²SCAN can give a metal moments that are too large, or that the real one lacks, and can choose the wrong order."], "values": {"log_moment_slope_with_log_volume": 0.52, "hydrostatic_bulk_modulus_GPa": 50.6}, "structure": {"cell": {"a": 6.824, "b": 5.386, "c": 9.388}, "sites": [["Ca", "2a", 0, 0, 0], ["Y", "2d", 0, 0.5, 0.5], ["Y", "2e", 0.25, 0, 0.3315], ["Y", "2f", 0.25, 0.5, 0.8324], ["In", "2e", 0.25, 0, 0.663], ["In", "2f", 0.25, 0.5, 0.1681]], "relaxed_in": "r²SCAN", "starting_structure": "a calculated one from the Alexandria database"}, "ground_state": {"method": "r²SCAN", "program": "dft", "energy_above_hull_meV_per_atom": 0, "magnetic_order": "antiferromagnetic"}, "notes_on_the_results": {"notes": ["With 2% less and more volume (steps of 0.02 in ln V), and the shape and atoms relaxed, in the same magnetic order, the pressure changes by +1.05 and −0.97 GPa, which is a bulk modulus of 50.6 GPa. Each 1% of volume changes a by 0.41%, b by 0.28% and c by 0.31%.", "The integral of the spin density's size, which is 0.21 μB per atom, changes by −0.99% when squeezed and by +1.07% when stretched, so d ln m/d ln V is 0.52."]}, "run_times": {"this_property": ["r²SCAN relaxation in a fixed cell, 6 runs (24 atoms, 140 k-points, spin-polarised): from 63 s (1 step) to 2.7 min (3 steps) on 16 vCPUs (AMD EPYC), summing to 11 min."]}}